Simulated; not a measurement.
{"formula": "Zr2N2Se", "space_group": "P6_3/mmc", "property": "point defect", "of": {"defect": "Fe on Zr's site"}, "method": {"name": "r²SCAN supercell at one k-point, searched from several starting structures in PBEsol, corrected for its size, and set against HSE06's band edges", "program": "VASP 6.6.1, with our DFT code for the band edges and the permittivity, and pydefect 0.10.1 for the correction", "known_error": "Twenty-nine levels of Ti to Cu, nearly all in tetrahedral semiconductors, were 0.2 eV from measured ones on average, but both in gaps of over 3.5 eV were 0.8 too high; formation energies were 0.5 eV off for Schottky and Frenkel pairs, nearly all in halides, and a like calculation of neutral oxygen vacancies was 0.8 eV off."}, "notes": ["Charges from +4 to −4 were calculated, in a supercell of 70 atoms whose images lie 9.7 Å apart. There, at one mean-value k-point, away from Γ, VASP relaxed 49 defect structures with PBEsol, and then, with r²SCAN, the best at each charge that the defect held. A relaxation stops, often at its first step in the second functional, once it is predicted to gain under 4 meV more in the first or 8 meV in the second, and that gain is counted. One that runs out of steps may have up to 50 meV left. The size correction (after Kumagai and Oba) uses a static permittivity of 21 to 28 by axis.", "N₂ is taken as no richer than at 1000 K and 1 bar, and all else is at 0 K."], "caution": "Some of these results are doubtful; see the notes after them.", "structure": {"cell": {"a": 3.653, "c": 13.259}, "sites": [["Zr", "4f", "1/3", "2/3", 0.0982], ["N", "4f", "1/3", "2/3", 0.5658], ["Se", "2b", 0, 0, 0.25]], "relaxed_in": "r²SCAN", "starting_structure": "a calculated one from the Materials Project"}, "values": {"host_band_gap_eV": 1.16, "stable_charges": [0, -1], "further_charges_may_be_stable": true, "transition_levels": [{"charges": "0/-1", "above_valence_band_eV": 0.22, "below_conduction_band_eV": 0.94}], "formation_energy_with_fermi_level_at_valence_band_top_eV": {"+1": 3.35, "0": 2.96, "-1": 3.18, "-2": 4.52}, "formation_energy_with_fermi_level_in_mid_gap_eV": 2.6, "growth_for_these_energies": {"favours_the_defect": "most", "chemical_potentials_from_elements_at_0_K_eV": {"Fe": 0.0, "Zr": -3.29}, "in_equilibrium_with": ["elemental Fe", "N₂ gas at 1000 K and 1 bar", "solid FeSe from the Materials Project"]}, "unpaired_electrons": {"0": 4, "-1": 5}, "capture_of_a_carrier": {"charge_before": 0, "captures": "electron", "zero_phonon_line_eV": 0.94, "relaxation_energy_eV": 0.43, "mean_phonon_energy_meV": 66, "huang_rhys_factor": 6.5, "classical_barrier_to_nonradiative_capture_eV": 0.15, "emission_peak_if_radiative_eV": 0.5, "emission_width_at_300_K_eV": 0.43}}, "ground_state": {"method": "r²SCAN", "program": "our DFT code", "energy_above_hull_meV_per_atom": 0, "magnetic_order": "none"}, "notes_on_the_results": {"notes": ["Aligned by the mean electrostatic potential, HSE06's valence-band top lies 0.34 eV below r²SCAN's, and its conduction-band bottom 0.15 eV above r²SCAN's, whose gap is 0.67 eV with the supercell's settings. Unless it is said below, a deep level stays put while those edges move, so its depth changes by that edge's shift.", "No positive state was found to be stable in the gap (though the crossing (+1/0) lies only 0.39 eV inside the valence band).", "At a charge of −1, with five unpaired electrons and 83% of the atoms' spin on one Fe, it has 4 N at 2.00 to 2.05 Å, where Zr had 4 N at 2.16 Å and 3 Se at 2.92 Å (of which 3 Se are now 3.16 Å away), and lies 0.3 Å off the site. At a charge of 0, with four unpaired electrons and 84% of the atoms' spin on one Fe, it has 4 N at 1.85 to 2.02 Å, where Zr had 4 N at 2.16 Å and 3 Se at 2.92 Å (of which 3 Se are now 3.23 to 3.26 Å away), and lies 0.4 Å off the site.", "At a charge of 0 the defect can capture an electron from the conduction-band bottom, which frees 0.94 eV. The atoms then move, by 1.5 amu^½ Å in mass-weighted distance, and give 0.43 eV to phonons, so the emission peaks at 0.50 eV. Of that relaxation, 0.10 eV is the correction for the cell's size, mostly for the ions' polarisation beyond it. The motion and its forces are only those within the cell. By the forces that set off that motion, the phonons' mean energy is 66 meV, and so the Huang–Rhys factor is 6.5. That makes the band 0.40 eV wide at half its height in the cold, and 0.43 eV at 300 K. The two states' parabolas cross 0.15 eV up, which is the classical barrier to capture without light. Any error in HSE06's gap passes into these energies. Stiff modes rule the phonons' mean energy, so the Huang–Rhys factor is a lower bound. This isn't the light of a transition within Fe's own d or f shells, which wasn't calculated. In our tests in GaN, this method's emission peaks were 0.15 to 0.9 eV too low.", "Where Fe has a partly filled d or f shell, its levels are less sure, since r²SCAN misplaces such a shell. At a charge of +3 a state with three unpaired electrons lay lowest in PBEsol, but had some of its charge in a band. So the one that was kept, with one unpaired electron, may be an excited state, and that charge more stable than it seems.", "With the Fermi level at the valence-band top, the formation energy is 5.13 eV at a charge of +4, 4.28 eV at +3, 5.29 eV at +2, 6.49 eV at −3 and 8.85 eV at −4. By these runs those charges are never stable, and in a larger cell the defect may not keep them.", "At a charge of +1, where it isn't stable, the last carriers may be the band's own, which only so small a cell holds near the defect. Only the nearest neighbours are listed, so longer bonds may be left out.", "The remaining notes are on the crystal's structure and ground state.", "Learned potentials relaxed some other structures of this formula and put them higher, and DFT didn't calculate them, so one may still be lower.", "At its size, the gap in r²SCAN is typically 20 to 40% too narrow, by our tests, and can be under half the real one."]}, "run_times": {"this_property": ["Our DFT code, r²SCAN single point (10 atoms, 98 k-points): 6 s on 4 vCPUs (Intel Xeon Platinum 8488C).", "Our DFT code, HSE06 single point with band energies (10 atoms, 128 k-points, bands at 1 k-point): 42 s on 16 vCPUs (Intel Xeon).", "Our DFT code, r²SCAN single point with band energies (10 atoms, 192 k-points, bands at 4 k-points): 6 s on 4 vCPUs (Intel Xeon).", "Our DFT code, r²SCAN DFPT Γ-point phonons, permittivity and Born charges with their ground state (10 atoms, 128 k-points, further k-points of its own for the field's response): 19 s on 16 vCPUs (AMD EPYC).", "pydefect, finite-size charge corrections, 59 runs: 2 to 4 s each on 4 vCPUs, summing to 2.4 min.", "Its runs, timed or not, include those on the perfect crystal, and any on an element, but not those behind its hull of competing phases."]}}